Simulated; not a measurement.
{"series": "On CaF₂(111), one Ca atom takes one hfac after another", "what_changes": "their number", "about": "These values are gathered from the members' own records, and the series may have further members that aren't given here. A pair of members is compared in the methods that have both. The methods disagree on it if two put it in opposite orders, each by more than any stated margin, and it's otherwise too close to tell if one is within that margin. Signs are counted likewise. A percentage is null where the mean size is within the margin. Agreement between methods doesn't show that they're right.", "quantities": [{"quantity": "the energy to take up the last ligand from its acid, in eV", "methods_and_checks": ["A model of a step in thermal atomic layer etching. Materials and reagents are varied systematically, so this pair needn't be a known or workable etch. Each value is the energy of its equation's right side less the left, so a large positive one is a very unfavourable step. What isn't in square brackets is a gas. Each gas is the one written molecule, though some would condense or form dimers, as those of Al and Ga do strongly. Plane-wave PAW DFT, with no zero-point terms. Learned potentials proposed the structures, r²SCAN+rVV10 converged them, and any other method is a single point on those. RPBE has no dispersion term, so can put a state that dispersion binds, as it does a large adsorbed molecule, far too high. This sort missed our check against the temperatures at which chlorosilanes and TiCl₄ begin to etch fluoride powders, which tests only an order. Over 17 cases, the energy of an atom's whole removal from one flat face in r²SCAN+rVV10 put 28 of 38 like pairs (74%) in the measured order, where the mark was 75% and chance gives 50%. Those cases rest on seven slabs, and no other ligand or sort of surface was tested. With two or more ligands on the atom, one search alone can miss a far lower form. "], "members": [{"member": "1", "note": "[surface] + Hhfac → [Ca with 1 hfac] + HF. With 1 hfac, a ligand is mainly bonded to a neighbouring Ca atom. hfac is hexafluoroacetylacetonate.", "r²SCAN+rVV10": 0.07, "HSE06-D3(BJ)": 0.09, "rev-vdW-DF2": 0.29, "RPBE": 1.08, "ωB97M-V": 0.09}, {"member": "2", "note": "[Ca with 1 hfac] + Hhfac → [Ca with 2 hfac] + HF. With 1 hfac, a ligand is mainly bonded to a neighbouring Ca atom. hfac is hexafluoroacetylacetonate.", "r²SCAN+rVV10": -0.19, "HSE06-D3(BJ)": -0.06, "rev-vdW-DF2": 0.01, "RPBE": 1.12, "ωB97M-V": -0.18}], "agreement": {"margin": 0.03, "all methods but RPBE": {"on_each_member's_sign": {"agree": 1, "disagree": 0, "too_close_to_tell": 1}, "on_each_pair's_order": {"agree": 1, "disagree": 0}}, "all methods": {"on_each_member's_sign": {"agree": 1, "disagree": 1}, "on_each_pair's_order": {"agree": 0, "disagree": 1}}, "HSE06-D3(BJ) against r²SCAN+rVV10": {"on_each_member's_sign": {"agree": 2, "disagree": 0}, "on_each_pair's_order": {"agree": 1, "disagree": 0}, "mean_difference": 0.075, "mean_absolute_difference_as_percent_of_the_mean_size": 57.7, "mean_absolute_difference_in_changes_between_members_as_percent_of_their_mean_size": 42.3}, "rev-vdW-DF2 against r²SCAN+rVV10": {"on_each_member's_sign": {"agree": 1, "disagree": 0, "too_close_to_tell": 1}, "on_each_pair's_order": {"agree": 1, "disagree": 0}, "mean_difference": 0.21, "mean_absolute_difference_as_percent_of_the_mean_size": 161.5, "mean_absolute_difference_in_changes_between_members_as_percent_of_their_mean_size": 7.7}, "ωB97M-V against r²SCAN+rVV10": {"on_each_member's_sign": {"agree": 2, "disagree": 0}, "on_each_pair's_order": {"agree": 1, "disagree": 0}, "mean_difference": 0.015, "mean_absolute_difference_as_percent_of_the_mean_size": 11.5, "mean_absolute_difference_in_changes_between_members_as_percent_of_their_mean_size": 3.8}, "RPBE against r²SCAN+rVV10": {"on_each_member's_sign": {"agree": 1, "disagree": 1}, "on_each_pair's_order": {"agree": 0, "disagree": 1}, "mean_difference": 1.16, "mean_absolute_difference_as_percent_of_the_mean_size": 892.3, "mean_absolute_difference_in_changes_between_members_as_percent_of_their_mean_size": 115.4}}}, {"quantity": "the energy for the atom to leave with its ligands, in eV", "methods_and_checks": ["A model of a step in thermal atomic layer etching. Materials and reagents are varied systematically, so this pair needn't be a known or workable etch. Each value is the energy of its equation's right side less the left, so a large positive one is a very unfavourable step. What isn't in square brackets is a gas. Each gas is the one written molecule, though some would condense or form dimers, as those of Al and Ga do strongly. Plane-wave PAW DFT, with no zero-point terms. Learned potentials proposed the structures, r²SCAN+rVV10 converged them, and any other method is a single point on those. RPBE has no dispersion term, so can put a state that dispersion binds, as it does a large adsorbed molecule, far too high. This sort missed our check against the temperatures at which chlorosilanes and TiCl₄ begin to etch fluoride powders, which tests only an order. Over 17 cases, the energy of an atom's whole removal from one flat face in r²SCAN+rVV10 put 28 of 38 like pairs (74%) in the measured order, where the mark was 75% and chance gives 50%. Those cases rest on seven slabs, and no other ligand or sort of surface was tested. With two or more ligands on the atom, one search alone can miss a far lower form. "], "members": [{"member": "1", "note": "[Ca with 1 hfac] → [vacancy] + CaF(hfac). With 1 hfac, a ligand is mainly bonded to a neighbouring Ca atom.", "r²SCAN+rVV10": 5.63, "HSE06-D3(BJ)": 5.48, "rev-vdW-DF2": 4.88, "RPBE": 2.98, "ωB97M-V": 5.67}, {"member": "2", "note": "[Ca with 2 hfac] → [vacancy] + Ca(hfac)₂.", "r²SCAN+rVV10": 4.99, "HSE06-D3(BJ)": 4.66, "rev-vdW-DF2": 4.13, "RPBE": 1.2, "ωB97M-V": 4.95}], "agreement": {"margin": 0.03, "all methods but RPBE": {"on_each_member's_sign": {"agree": 2, "disagree": 0}, "on_each_pair's_order": {"agree": 1, "disagree": 0}}, "all methods": {"on_each_member's_sign": {"agree": 2, "disagree": 0}, "on_each_pair's_order": {"agree": 1, "disagree": 0}}, "HSE06-D3(BJ) against r²SCAN+rVV10": {"on_each_member's_sign": {"agree": 2, "disagree": 0}, "on_each_pair's_order": {"agree": 1, "disagree": 0}, "mean_difference": -0.24, "mean_absolute_difference_as_percent_of_the_mean_size": 4.5, "mean_absolute_difference_in_changes_between_members_as_percent_of_their_mean_size": 28.1}, "rev-vdW-DF2 against r²SCAN+rVV10": {"on_each_member's_sign": {"agree": 2, "disagree": 0}, "on_each_pair's_order": {"agree": 1, "disagree": 0}, "mean_difference": -0.805, "mean_absolute_difference_as_percent_of_the_mean_size": 15.2, "mean_absolute_difference_in_changes_between_members_as_percent_of_their_mean_size": 17.2}, "ωB97M-V against r²SCAN+rVV10": {"on_each_member's_sign": {"agree": 2, "disagree": 0}, "on_each_pair's_order": {"agree": 1, "disagree": 0}, "mean_difference": 0.0, "mean_absolute_difference_as_percent_of_the_mean_size": 0.8, "mean_absolute_difference_in_changes_between_members_as_percent_of_their_mean_size": 12.5}, "RPBE against r²SCAN+rVV10": {"on_each_member's_sign": {"agree": 2, "disagree": 0}, "on_each_pair's_order": {"agree": 1, "disagree": 0}, "mean_difference": -3.22, "mean_absolute_difference_as_percent_of_the_mean_size": 60.6, "mean_absolute_difference_in_changes_between_members_as_percent_of_their_mean_size": 178.1}}}, {"quantity": "the energy of the whole removal from this site, in eV", "methods_and_checks": ["A model of a step in thermal atomic layer etching. Materials and reagents are varied systematically, so this pair needn't be a known or workable etch. Each value is the energy of its equation's right side less the left, so a large positive one is a very unfavourable step. What isn't in square brackets is a gas. Each gas is the one written molecule, though some would condense or form dimers, as those of Al and Ga do strongly. Plane-wave PAW DFT, with no zero-point terms. Learned potentials proposed the structures, r²SCAN+rVV10 converged them, and any other method is a single point on those. RPBE has no dispersion term, so can put a state that dispersion binds, as it does a large adsorbed molecule, far too high. This sort missed our check against the temperatures at which chlorosilanes and TiCl₄ begin to etch fluoride powders, which tests only an order. Over 17 cases, the energy of an atom's whole removal from one flat face in r²SCAN+rVV10 put 28 of 38 like pairs (74%) in the measured order, where the mark was 75% and chance gives 50%. Those cases rest on seven slabs, and no other ligand or sort of surface was tested. With two or more ligands on the atom, one search alone can miss a far lower form. "], "members": [{"member": "1", "note": "[surface] + Hhfac → [vacancy] + CaF(hfac) + HF.", "r²SCAN+rVV10": 5.7, "HSE06-D3(BJ)": 5.57, "rev-vdW-DF2": 5.18, "RPBE": 4.06, "ωB97M-V": 5.76}, {"member": "2", "note": "[surface] + 2 Hhfac → [vacancy] + Ca(hfac)₂ + 2 HF.", "r²SCAN+rVV10": 4.86, "HSE06-D3(BJ)": 4.69, "rev-vdW-DF2": 4.43, "RPBE": 3.4, "ωB97M-V": 4.86}], "agreement": {"margin": 0.03, "all methods but RPBE": {"on_each_member's_sign": {"agree": 2, "disagree": 0}, "on_each_pair's_order": {"agree": 1, "disagree": 0}}, "all methods": {"on_each_member's_sign": {"agree": 2, "disagree": 0}, "on_each_pair's_order": {"agree": 1, "disagree": 0}}, "HSE06-D3(BJ) against r²SCAN+rVV10": {"on_each_member's_sign": {"agree": 2, "disagree": 0}, "on_each_pair's_order": {"agree": 1, "disagree": 0}, "mean_difference": -0.15, "mean_absolute_difference_as_percent_of_the_mean_size": 2.8, "mean_absolute_difference_in_changes_between_members_as_percent_of_their_mean_size": 4.8}, "rev-vdW-DF2 against r²SCAN+rVV10": {"on_each_member's_sign": {"agree": 2, "disagree": 0}, "on_each_pair's_order": {"agree": 1, "disagree": 0}, "mean_difference": -0.475, "mean_absolute_difference_as_percent_of_the_mean_size": 9.0, "mean_absolute_difference_in_changes_between_members_as_percent_of_their_mean_size": 10.7}, "ωB97M-V against r²SCAN+rVV10": {"on_each_member's_sign": {"agree": 2, "disagree": 0}, "on_each_pair's_order": {"agree": 1, "disagree": 0}, "mean_difference": 0.03, "mean_absolute_difference_as_percent_of_the_mean_size": 0.6, "mean_absolute_difference_in_changes_between_members_as_percent_of_their_mean_size": 7.1}, "RPBE against r²SCAN+rVV10": {"on_each_member's_sign": {"agree": 2, "disagree": 0}, "on_each_pair's_order": {"agree": 1, "disagree": 0}, "mean_difference": -1.55, "mean_absolute_difference_as_percent_of_the_mean_size": 29.4, "mean_absolute_difference_in_changes_between_members_as_percent_of_their_mean_size": 21.4}}}, {"quantity": "the energy of the whole removal from the bulk crystal, in eV", "methods_and_checks": ["A model of a step in thermal atomic layer etching. Materials and reagents are varied systematically, so this pair needn't be a known or workable etch. Each value is the energy of its equation's right side less the left, so a large positive one is a very unfavourable step. What isn't in square brackets is a gas. Each gas is the one written molecule, though some would condense or form dimers, as those of Al and Ga do strongly. Plane-wave PAW DFT, with no zero-point terms. Learned potentials proposed the structures, r²SCAN+rVV10 converged them, and any other method is a single point on those. RPBE has no dispersion term, so can put a state that dispersion binds, as it does a large adsorbed molecule, far too high. This sort missed our check against the temperatures at which chlorosilanes and TiCl₄ begin to etch fluoride powders, which tests only an order. Over 17 cases, the energy of an atom's whole removal from one flat face in r²SCAN+rVV10 put 28 of 38 like pairs (74%) in the measured order, where the mark was 75% and chance gives 50%. Those cases rest on seven slabs, and no other ligand or sort of surface was tested. With two or more ligands on the atom, one search alone can miss a far lower form. "], "members": [{"member": "1", "note": "[Ca's share of the crystal] + Hhfac → CaF(hfac) + HF.", "r²SCAN+rVV10": 3.77, "HSE06-D3(BJ)": 3.68, "rev-vdW-DF2": 3.38, "RPBE": 2.51, "ωB97M-V": 3.7}, {"member": "2", "note": "[Ca's share of the crystal] + 2 Hhfac → Ca(hfac)₂ + 2 HF.", "r²SCAN+rVV10": 2.93, "HSE06-D3(BJ)": 2.81, "rev-vdW-DF2": 2.64, "RPBE": 1.85, "ωB97M-V": 2.8}], "agreement": {"margin": 0.03, "all methods but RPBE": {"on_each_member's_sign": {"agree": 2, "disagree": 0}, "on_each_pair's_order": {"agree": 1, "disagree": 0}}, "all methods": {"on_each_member's_sign": {"agree": 2, "disagree": 0}, "on_each_pair's_order": {"agree": 1, "disagree": 0}}, "HSE06-D3(BJ) against r²SCAN+rVV10": {"on_each_member's_sign": {"agree": 2, "disagree": 0}, "on_each_pair's_order": {"agree": 1, "disagree": 0}, "mean_difference": -0.105, "mean_absolute_difference_as_percent_of_the_mean_size": 3.1, "mean_absolute_difference_in_changes_between_members_as_percent_of_their_mean_size": 3.6}, "rev-vdW-DF2 against r²SCAN+rVV10": {"on_each_member's_sign": {"agree": 2, "disagree": 0}, "on_each_pair's_order": {"agree": 1, "disagree": 0}, "mean_difference": -0.34, "mean_absolute_difference_as_percent_of_the_mean_size": 10.1, "mean_absolute_difference_in_changes_between_members_as_percent_of_their_mean_size": 11.9}, "ωB97M-V against r²SCAN+rVV10": {"on_each_member's_sign": {"agree": 2, "disagree": 0}, "on_each_pair's_order": {"agree": 1, "disagree": 0}, "mean_difference": -0.1, "mean_absolute_difference_as_percent_of_the_mean_size": 3.0, "mean_absolute_difference_in_changes_between_members_as_percent_of_their_mean_size": 7.1}, "RPBE against r²SCAN+rVV10": {"on_each_member's_sign": {"agree": 2, "disagree": 0}, "on_each_pair's_order": {"agree": 1, "disagree": 0}, "mean_difference": -1.17, "mean_absolute_difference_as_percent_of_the_mean_size": 34.9, "mean_absolute_difference_in_changes_between_members_as_percent_of_their_mean_size": 21.4}}}]}